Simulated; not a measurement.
{"formula": "PmMo3(BO3)4", "space_group": "R32", "property": "band gap", "method": {"name": "HSE06, without phonons or spin–orbit coupling", "program": "our DFT code", "known_error": "In our one test on a magnet of a 4d or 5d metal HSE06's gap was about 2 eV wider than the measured one, and in 44 magnetic insulators of 3d metals it missed by 0.7 eV on average."}, "notes": ["Whether the gap is direct is judged in the zone of the magnetic cell, which is twice as large as the crystal's primitive cell and folds its bands.", "Real 4f levels can lie within the gap, and absorb light below it.", "Excitations within a partly filled d shell can absorb light far below this gap.", "An atomic sphere holds only a third to three quarters of a 4d or 5d ion's spin.", "The remaining notes are on the crystal's structure and ground state.", "Pm is calculated as trivalent, with its 4f electrons held in the core, so their moment and levels are left out. Its PAW file is pslibrary's, regenerated with an added f projector that was set by agreement with VASP.", "The gap in r²SCAN+U may be too narrow, but a U on Mo or W can also open a gap in a crystal that is really a metal.", "r²SCAN+U can choose the wrong magnetic order, or give one to a crystal that really has none."], "caution": "Some of these results are doubtful; see the notes after them.", "values": {"band_gap_eV": 3.93, "gap_type": "indirect", "least_direct_gap_eV": 3.99, "sizes_of_the_largest_moments_within_atomic_spheres_μB": {"Mo": 1.76}}, "structure": {"cell": {"a": 9.822, "c": 8.009}, "sites": [["Pm", "3a", 0, 0, 0], ["Mo", "9d", 0.5509, 0, 0], ["B", "3b", 0, 0, 0.5], ["B", "9e", 0.4467, 0, 0.5], ["O", "9e", 0.5874, 0, 0.5], ["O", "9e", 0.8605, 0, 0.5], ["O", "18f", 0.0212, 0.2113, 0.1748]], "relaxed_in": "r²SCAN+U (U = 2.7 eV on Mo)", "starting_structure": "a calculated one from the Alexandria database"}, "ground_state": {"method": "r²SCAN+U", "program": "our DFT code", "energy_above_hull_meV_per_atom": 32, "band_gap_eV": 4.25, "magnetic_order_without_4f_moments": "antiferromagnetic"}, "notes_on_the_results": {"notes": ["HSE06 can hold up moments and open a false gap in a compound of a 4d or 5d metal that is really a metal, as many ruthenates and molybdates are.", "The remaining notes are on the crystal's structure and ground state.", "A U works against bonds between atoms of Mo or W, and favours moments in their place. In this crystal, atoms of Mo or W have moments, and their polyhedra share edges or faces. Not all such neighbours really bond. But if these do, their moments, their couplings and the gap may be false, and a form with shorter bonds may be more stable. An oxide may also seem much more stable than it is: of 36 with such moments, the U lowered the energy above the hull in 28, and by over 100 meV per atom in 11."]}, "run_times": {"this_property": ["Our DFT code, HSE06 single point with band energies (40 atoms, 12 k-points, bands at 7 k-points, spin-polarised): 7.5 min on 16 vCPUs (Intel Xeon).", "Our DFT code, PBEsol+U single point (40 atoms, 9 k-points, spin-polarised): 11 s on 4 vCPUs (AMD EPYC).", "Our DFT code, HSE06 single point (40 atoms, 12 k-points, spin-polarised): 4.4 min on 16 vCPUs (Intel Xeon).", "Together these used 3.2 vCPU-hours."]}}